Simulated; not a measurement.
{"formula": "Li8PbO6", "space_group": "R-3", "property": "point defect", "of": {"defect": "interstitial Li"}, "method": {"name": "HSE06 supercell at one k-point, with the atoms held where r²SCAN left them after a search in PBEsol, and corrected for its size", "program": "VASP 6.6.1, with our DFT code for the band gap and the permittivities, and pydefect 0.10.1 for the correction"}, "notes": ["Charges from +1 to −1 were calculated, in a supercell of 90 atoms whose images lie 9.9 Å apart. There, at one mean-value k-point, away from Γ, VASP relaxed seven defect structures with PBEsol, and then, with r²SCAN, the best at each charge that the defect held. A relaxation stops, often at its first step in the second functional, once it is predicted to gain under 4 meV more in the first or 8 meV in the second, and that gain is counted. One that runs out of steps may have up to 50 meV left. The size correction (after Kumagai and Oba) uses a static permittivity of 11.9 to 12.2 by axis.", "A charge more negative than 0 would be unusual for this defect, and isn't counted.", "Only its likeliest places were calculated, so a lower one may have been missed. Only the nearest neighbours are listed, so longer bonds may be left out.", "In such a compound of Pb, HSE06's gap may be too wide as well as too narrow, and the levels' depths err with it.", "The remaining notes are on the crystal's structure and ground state.", "The gap in r²SCAN is typically 20 to 30% too narrow, by our tests."], "caution": "Some of these results are doubtful; see the notes after them.", "values": {"host_band_gap_eV": 4.08, "stable_charges": [1, 0], "further_charges_may_be_stable": true, "transition_levels": [{"charges": "+1/0", "above_valence_band_eV": null, "below_conduction_band_eV": null}]}, "structure": {"cell": {"a": 5.521, "c": 15.626}, "sites": [["Li", "6c", 0, 0, 0.3491], ["Li", "18f", 0.0199, 0.3712, 0.8787], ["Pb", "3a", 0, 0, 0], ["O", "18f", 0.0083, 0.3559, 0.7507]], "relaxed_in": "r²SCAN", "starting_structure": "a measured one from the Crystallography Open Database"}, "ground_state": {"method": "r²SCAN", "program": "our DFT code", "energy_above_hull_meV_per_atom": 0, "magnetic_order": "none"}, "notes_on_the_results": {"notes": ["VASP then ran HSE06 on three of the defect's structures and on the perfect cell, with the atoms held. Those are the states that were stable in r²SCAN or might become so, and the hybrid hasn't tested any other charge. The valence-band top is the perfect cell's highest level, moved by r²SCAN's step from its k-point to the true top, and the gap of 4.1 eV is HSE06's by our DFT code. These values leave out spin–orbit coupling, which widens the ground state's gap by 0.02 eV.", "As the Fermi level rises through the gap, the defect's charge seems to go from +1 to 0, then −1. (+1/0) isn't settled: at a charge of 0, the study in r²SCAN, with self-interaction taken out, traps its electron, and the hybrid binds it less than that study does, and by under 0.6 eV if at all, on a structure from that study. Whatever that state's energy, the charges +1 and −1 cross 3.72 eV above the valence-band top and 0.36 eV below the conduction-band bottom, so the donor level is at least that deep. (0/−1) isn't settled: at a charge of 0, the study in r²SCAN, with self-interaction taken out, traps its electron, and the hybrid binds it less than that study does, and by under 0.6 eV if at all, on a structure from that study. The charge of −1 may not be stable at all, since the state at a charge of 0 may lie lower.", "Counting from the valence-band top, the study from r²SCAN's energies, in the same gap, has (+1/0) at 2.99 eV. That study's energy at a charge of 0 isn't plain r²SCAN's, whose self-interaction tends to spread a carrier. The trapped electron's energy is taken from its orbital, as calculated in the same structure without that carrier. Not all of that study's levels are settled.", "At a charge of +1, it has 6 O at 2.10 to 2.18 Å and 8 Li at 2.15 to 2.51 Å. At a charge of −1, it has 6 O at 2.10 to 2.19 Å and 6 Li at 2.14 to 2.19 Å.", "With self-interaction taken out, the study in r²SCAN traps an electron 1.10 eV from the conduction-band bottom, at a charge of 0. Methods can differ by half an eV or more on such a carrier, even on one structure.", "At a charge of −1 the defect has more electrons than its kind usually holds. The extra electrons may be trapped on the host's atoms beside it, and no run shows whether they would be lower if trapped far away.", "These further numbers aren't settled. A state at a charge of 0 isn't counted, since a carrier is bound less than in r²SCAN with its self-interaction taken out. If it is counted, then by HSE06's own states, at +1, 0 and −1, (+1/0) lies 0.38 eV below the conduction-band bottom, and (0/−1) lies 0.35 eV below the conduction-band bottom.", "No starting structure put a second electron into the first one's distortion, so a state with two may lie lower than any here, which would deepen its level or add one."], "on_the_method": {"known_error": "This sort of defect wasn't checked systematically, but donors' levels deeper than 0.1 eV were 0.3 eV from measured ones on average, and anion vacancies' 0.5 eV."}}, "run_times": {"this_property": ["Our DFT code, r²SCAN single point (15 atoms, 4×4×4 k-mesh): 6 s on 4 vCPUs (AMD EPYC).", "Our DFT code, HSE06 single point with band energies (15 atoms, 50 k-points, bands at 2 k-points): 29 s on 16 vCPUs (AMD EPYC).", "Our DFT code, r²SCAN single point with band energies (15 atoms, 196 k-points, bands at 4 k-points): 7 s on 4 vCPUs (AMD EPYC).", "Our DFT code, r²SCAN DFPT Γ-point phonons, permittivity and Born charges with their ground state (15 atoms, 4×4×4 k-mesh, further k-points of its own for the field's response): 15 s on 16 vCPUs (AMD EPYC).", "pydefect, finite-size charge corrections, 14 runs: 2 to 3 s each on 4 vCPUs, summing to 31 s.", "Its runs, timed or not, include those on the perfect crystal, and the semilocal search for the defect's structures."]}}